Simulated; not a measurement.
{"formula": "SrGeO3", "space_group": "P2_12_12_1", "property": "band gap under pressure", "method": {"name": "r²SCAN, from cells of slightly less and more volume with the shape and atoms relaxed, at 0 K", "program": "dft", "known_error": "In our tests of r²SCAN on nine mostly stiff crystals without moments, the gap's dE/d ln V was on average 1.0 eV from the measured one and its dE/dP 7 meV per GPa, though a soft crystal's error per GPa can be many times that."}, "notes": ["The remaining notes are on the crystal's structure and ground state.", "The gap in r²SCAN is typically 20 to 30% too narrow, by our tests."], "caution": "The crystal's structure or ground state is in some doubt; see the notes after the results.", "structure": {"cell": {"a": 4.379, "b": 5.532, "c": 12.379}, "sites": [["Sr", "4a", 0.2186, 0.1742, 0.3635], ["Ge", "4a", 0.1769, 0.8152, 0.5806], ["O", "4a", 0.2292, 0.2841, 0.9453], ["O", "4a", 0.2308, 0.1236, 0.585], ["O", "4a", 0.2523, 0.3805, 0.1855]], "relaxed_in": "r²SCAN", "starting_structure": "a guess, made by putting other elements into another crystal's structure, and relaxing or resizing it with learned potentials"}, "values": {"gap_slope_with_pressure_meV_per_GPa": 37.1, "gap_slope_with_log_volume_eV": -2.17, "least_direct_gap_slope_with_log_volume_eV": -1.71, "hydrostatic_bulk_modulus_GPa": 58.5}, "measured": ["Measured on SrGeO3 (Pm-3m): bulk modulus 194 GPa (powder X-ray diffraction in a diamond anvil cell).", "Measured on SrGeO3 (Pm-3m): bulk modulus 203 GPa (powder, synchrotron X-ray diffraction at 22-55 GPa)."], "ground_state": {"method": "r²SCAN", "program": "dft", "energy_above_hull_meV_per_atom": 38, "band_gap_eV": 4.3, "magnetic_order": "none"}, "notes_on_the_results": {"notes": ["With 2% less and more volume (steps of 0.02 in ln V), and the shape and atoms relaxed, the pressure changes by +1.23 and −1.10 GPa, which is a bulk modulus of 58.5 GPa. Each 1% of volume changes a by 0.46%, b by 0.20% and c by 0.34%.", "The r²SCAN gap changes by +43 meV when squeezed and by −44 meV when stretched, so dE/d ln V is −2.17 eV and dE/dP is 37.1 meV per GPa.", "The least direct gap changes by +33 meV when squeezed and by −35 meV when stretched, so its dE/d ln V is −1.71 eV and its dE/dP is 29.3 meV per GPa.", "The remaining notes are on the crystal's structure and ground state.", "The crystal lies 38 meV per atom above another structure of this formula, a measured one (COD 1530475) in space group P-1."]}, "run_times": {"this_property": ["r²SCAN relaxation in a fixed cell, 8 runs (20 atoms, 120 k-points): from 11 s (3 steps) to 32 s (5 steps) on 16 vCPUs (AMD EPYC), summing to 2.8 min.", "r²SCAN single point with band energies, 3 runs (20 atoms, bands at 22 k-points): from 25 s (32 k-points) to 25 s (40 k-points) on 4 vCPUs (AMD EPYC), summing to 75 s.", "Together these used 49 vCPU-minutes."]}}